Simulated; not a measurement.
{"formula": "La3Ni2Si3", "space_group": "Cmcm", "property": "plasma frequency and Fermi velocity", "method": {"name": "r²SCAN", "program": "The DFT code and BoltzTraP2 26.3.1", "known_error": "In our tests on 28 metals, its plasma frequencies missed the measured ones by 13% in the median and were mostly too high, most of all in the magnets Fe and FeSn, at 1.7 and 2.6 times the measured."}, "notes": ["BoltzTraP2 interpolated the bands from 303 irreducible k-points. The sums over the Fermi surface are at 300 K, without spin–orbit coupling. The plasma frequency is Drude's, unscreened. All electrons are taken to have one mean free path λ, which isn't calculated. Correlations that make electrons heavier are left out."], "caution": "The crystal's structure or ground state is in some doubt; see the notes after the results.", "values": {"plasma_frequency_eV": 2.76, "rms_fermi_velocity_1e5_m_per_s": 3.58, "resistivity_times_mean_free_path_1e-16_ohm_m2": 24.1, "lowest_plasma_frequency_eV": 2.2, "highest_plasma_frequency_eV": 3.5, "resistivity_times_mean_free_path_along_best_axis_1e-16_ohm_m2": 15.3, "resistivity_times_mean_free_path_along_worst_axis_1e-16_ohm_m2": 37.2}, "structure": {"cell": {"a": 4.073, "b": 11.52, "c": 14.428}, "sites": [["La", "4c", 0, 0.1391, 0.25], ["La", "8f", 0, 0.4309, 0.1019], ["Ni", "8f", 0, 0.2724, 0.605], ["Si", "4c", 0, 0.8363, 0.25], ["Si", "8f", 0, 0.1734, 0.0389]], "relaxed_in": "r²SCAN", "starting_structure": "a calculated one from the Alexandria database"}, "ground_state": {"method": "r²SCAN", "program": "dft", "energy_above_hull_meV_per_atom": 53, "magnetic_order": "none"}, "notes_on_the_results": {"notes": ["The plasma frequency is 3.50 eV along a, 2.40 along c and 2.20 along b, with a root mean square of 2.76. On their own k-mesh, these sums have 0.48 states per eV and atom at the Fermi level.", "The resistivity times λ is 15.3 × 10⁻¹⁶ Ω m² along a, 30.8 along c and 37.2 along b, with a harmonic mean of 24.1.", "The remaining notes are on the crystal's structure and ground state.", "Another structure of this formula, one from Alexandria in space group Cmcm too but with its atoms arranged differently, lies 21 meV per atom below the crystal."]}, "run_times": {"this_property": ["r²SCAN single point with band energies, 5 runs (16 atoms, 180 k-points): from 31 s (bands at 54 k-points) to 88 s (bands at 303 k-points) on 16 vCPUs (Intel Xeon), summing to 4.7 min.", "BoltzTraP2, band interpolation and Boltzmann transport, 3 runs (16 atoms, 12 bands): from 2 s (54 irreducible k-points) to 4 s (303 irreducible k-points) on 4 vCPUs, summing to 9 s.", "Together these used 75 vCPU-minutes."]}}